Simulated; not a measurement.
{"material": "amorphous Hf₆₄Al₃₆ oxynitride with 21% N", "nominal_atomic_percent": {"Al": 13.6, "Hf": 24.18, "N": 13.07, "O": 49.16}, "how_its_cells_were_made": "The learned potential PET-MAD-S 1.6 cooled 6 melts of about 99 atoms (starting temperature 4100 to 4400 K) at 89 to 280 K/ps, with its pressure corrected to DFT's, to 45% of their starting temperature, and then to 300 K in a few ps. VASP, in r²SCAN+rVV10 without spin, then relaxed each glass's atoms and volume at 0 K. Springs kept the hot anions from pairing. So fast a quench leaves more disorder than a real glass has, and the composition may really crystallise or unmix.", "cell": "Number 1 of 6. One cell's values scatter about the glass's.", "atoms_in_the_cell": {"Al": 13, "Hf": 24, "N": 13, "O": 48}, "structure": {"method": "A learned potential's quench, last relaxed in r²SCAN+rVV10 by our DFT code.", "cubic_cell_side_angstrom": 10.578, "positions_angstrom": {"Al": [[3.84, 10.56, 8.7], [3.51, 3.6, 6.5], [9.26, 9.14, 10.07], [0.52, 9.57, 7.48], [4.04, 5.4, 3.99], [4.09, 2.15, 0.33], [4.16, 7.65, 9.03], [8.2, 6.1, 9.13], [9.81, 0.18, 5.35], [0.07, 6.88, 1.49], [4.34, 7.71, 2.99], [0.86, 3.47, 7.95], [6.41, 8.18, 0.34]], "Hf": [[2.42, 7.17, 6.1], [5.63, 5.98, 6.52], [9.57, 7.17, 6.1], [5.81, 5.4, 0.96], [7.72, 6.16, 3.43], [2.23, 9.34, 0.41], [2.5, 0.69, 6.15], [1.65, 9.46, 3.42], [7.27, 9.31, 4.86], [9.63, 0.71, 2.34], [3.23, 2.47, 3.19], [5.87, 1.63, 6.16], [4.86, 10.39, 2.68], [6.39, 3.57, 8.9], [2.77, 4.86, 1.27], [1.2, 1.63, 0.3], [6.36, 2.63, 3.13], [8.88, 4.1, 0.83], [9.2, 1.45, 8.21], [6.84, 9.05, 8.05], [8.67, 3.45, 5.84], [7.11, 0.85, 0.18], [0.74, 6.5, 9.22], [0.28, 4.98, 3.88]], "N": [[0.69, 6.24, 5.36], [5.1, 9.26, 8.99], [4.86, 1.72, 1.97], [9.47, 9.2, 6.28], [0.88, 10.52, 1.46], [2.51, 2.8, 1.24], [4.13, 6.98, 7.37], [1.34, 5.88, 0.62], [9.52, 5.61, 2.33], [3.04, 0.57, 10.29], [7.23, 4.87, 10.28], [3.38, 9.01, 2.08], [7.8, 7.97, 9.67]], "O": [[4.98, 3.8, 7.41], [6.89, 7.71, 6.47], [2.35, 10.11, 7.81], [4.16, 6.12, 2.21], [9.67, 5.33, 10.06], [8.53, 10.54, 3.92], [6.8, 3.16, 5.02], [6.72, 7.1, 1.8], [4.28, 0.98, 7.29], [8.82, 1.42, 6.12], [10.19, 2.48, 1.39], [2.53, 7.81, 9.7], [9.74, 3.49, 7.5], [8.63, 5.4, 5.13], [3.93, 2.36, 5.26], [4.68, 3.88, 3.22], [0.44, 2.2, 9.13], [9.49, 6.57, 7.99], [5.81, 5.95, 4.44], [5.62, 8.76, 3.74], [2.05, 2.72, 6.9], [7.74, 0.11, 8.96], [8.26, 2.45, 9.9], [7.75, 1.8, 1.91], [8.42, 7.8, 4.2], [2.14, 9.21, 5.39], [6.09, 9.81, 1.08], [10.1, 3.26, 4.46], [1.61, 4.97, 8.34], [10.23, 10.16, 8.95], [3.55, 5.11, 5.67], [7.25, 2.43, 7.51], [0.69, 7.9, 2.77], [0.37, 0.39, 3.98], [6.59, 10.35, 6.48], [7.16, 4.37, 2.28], [3.36, 7.13, 4.28], [3.1, 0.52, 3.81], [1.02, 7.84, 7.52], [7.07, 5.32, 7.82], [5.16, 6.96, 10.37], [5.54, 1.89, 9.86], [5.99, 0.8, 4.21], [10.53, 8.05, 0.09], [8.77, 10.26, 0.8], [4.45, 4.12, 0.08], [2.22, 4.48, 3.31], [0.53, 0.63, 6.61]]}}, "density": {"method": "The volume that VASP's r²SCAN+rVV10 gave after the learned potential's quench.", "known_error": "It was 4% from the measured density (root mean square) in 45 oxide glasses and dense films.", "g_per_cm3": 7.83}, "thermal_conductivity": {"method": "Calculated by the harmonic theory of Allen and Feldman, in r²SCAN+rVV10 without spin, by our plane-wave PAW DFT code. That relaxed the cell's atoms again at its volume, to 0.003 eV/Å, and found its force constants by perturbation theory, at 500 eV and Γ. They were interpolated to 4×4×4 wavevectors, with the long-ranged forces of the Born charges. A mode's diffusivity sums its couplings to the others by the heat flux, and we gave that sum's delta function a Gaussian's standard deviation of 1.3 meV, which is four spacings of the lower half of the modes. The modes have Bose–Einstein statistics, and the structure is frozen at every temperature. Anharmonicity, the long free paths of sound waves, any electrons' heat and a film's interfaces are left out.", "known_error": "It usually reads low, and it failed its check on films. For about 55 bulk oxide glasses at room temperature, it gave a median 0.8 of the measured value, and 0.65 to 1.1 for eight in ten. About a quarter of those were measured as diffusivities, which we multiplied by our own heat capacities. For 19 oxide and nitride films the median was 0.8 too, but that range was 0.5 to 1.6, and it predicted the changes between one laboratory's films no better than assuming none. In–Zn and In–Ga–Zn oxides read 0.45 to 0.75, and no oxide of Hf or Zr could be checked. Other temperatures are nearly unchecked, and the cold values can be much lower still, as Si₃N₄'s was at 100 K.", "at_300_k_w_per_m_k": 0.828, "along_x_y_and_z_at_300_k_w_per_m_k": [0.853, 0.8, 0.833], "by_temperature_w_per_m_k": {"100 K": 0.392, "150 K": 0.546, "200 K": 0.668, "250 K": 0.76, "300 K": 0.828, "400 K": 0.916, "500 K": 0.967, "600 K": 0.998}}, "dielectric_response": {"method": "Perturbation theory in r²SCAN+rVV10 by our DFT code, on a shifted 2×2×2 mesh, with the ions' part from the harmonic modes at Γ. One soft mode can dominate that part in a cell.", "known_error": "These weren't themselves checked against measurements. In 356 oxide cells both constants were a median 2% above those of a method in VASP, whose static constant erred by about 25% against measured oxides. That one was 1.6 to 1.8 times too high for five of nine films with much La or Zr, and only 0.4 to 0.6 of the four highest measured constants, those of Nb₂O₅, SrTa₂O₆, LaLuO₃ and a bismuth borate.", "electronic_dielectric_constant": 4.41, "static_dielectric_constant": 19.5, "mean_born_charges_e": {"Al": 2.95, "Hf": 4.74, "N": -2.84, "O": -2.4}}, "notes_on_the_results": {"remarks": ["1 of the 6 melts showed Bragg peaks at first, and ended amorphous only when cooled again, faster."]}, "run_times": ["r²SCAN+rVV10 relaxation, perturbation theory with a field and Allen–Feldman sums in our DFT code (98 atoms): 681 s on 16 vCPUs (AMD EPYC)."]}